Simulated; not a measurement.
{"formula": "Sc3Mn4Ge4", "space_group": "Immm", "property": "plasma frequency and Fermi velocity", "method": {"name": "r²SCAN", "program": "The DFT code and BoltzTraP2 26.3.1", "known_error": "In our tests on 28 metals, its plasma frequencies missed the measured ones by 13% in the median and were mostly too high, most of all in the magnets Fe and FeSn, at 1.7 and 2.6 times the measured."}, "notes": ["BoltzTraP2 interpolated the bands from 485 irreducible k-points. The sums over the Fermi surface are at 300 K, without spin–orbit coupling. The plasma frequency is Drude's, unscreened. All electrons are taken to have one mean free path λ, which isn't calculated. Correlations that make electrons heavier are left out.", "These are the figures of the magnetic order that is given, and can change much with that order.", "The remaining notes are on the crystal's structure and ground state.", "r²SCAN can give a metal moments that are too large, or that the real one lacks, and can choose the wrong order.", "r²SCAN's large moments on Mn made several metals' volumes over 5% too large in our tests."], "structure": {"cell": {"a": 4.018, "b": 7.019, "c": 13.316}, "sites": [["Sc", "2a", 0, 0, 0], ["Sc", "4j", 0.5, 0, 0.3778], ["Mn", "8l", 0, 0.306, 0.3244], ["Ge", "4h", 0, 0.1891, 0.5], ["Ge", "4i", 0, 0, 0.2208]], "relaxed_in": "r²SCAN", "starting_structure": "a calculated one, made by putting other elements into a structure from the Materials Project or the Crystallography Open Database and relaxing it with the learned potential PET-OMat"}, "values": {"plasma_frequency_eV": 1.6, "rms_fermi_velocity_1e5_m_per_s": 1.45, "resistivity_times_mean_free_path_1e-16_ohm_m2": 30.4, "lowest_plasma_frequency_eV": 1.45, "highest_plasma_frequency_eV": 1.68, "resistivity_times_mean_free_path_along_best_axis_1e-16_ohm_m2": 26.4, "resistivity_times_mean_free_path_along_worst_axis_1e-16_ohm_m2": 36.2}, "ground_state": {"method": "r²SCAN", "program": "dft", "energy_above_hull_meV_per_atom": 10, "magnetic_order": "antiferromagnetic"}, "notes_on_the_results": {"notes": ["The plasma frequency is 1.68 eV along b, 1.66 along c and 1.45 along a, with a root mean square of 1.60. On their own k-mesh, these sums have 0.80 states per eV and atom at the Fermi level.", "The resistivity times λ is 26.4 × 10⁻¹⁶ Ω m² along c, 30.3 along b and 36.2 along a, with a harmonic mean of 30.4."]}, "run_times": {"this_property": ["r²SCAN single point with band energies, 5 runs (11 atoms, 540 k-points, spin-polarised): from 43 s (bands at 77 k-points) to 95 s (bands at 485 k-points) on 16 vCPUs (AMD EPYC), summing to 5.6 min.", "BoltzTraP2, band interpolation and Boltzmann transport, 3 runs (11 atoms): from 4 s (10 bands, 77 irreducible k-points) to 6 s (12 bands, 485 irreducible k-points) on 4 vCPUs (AMD EPYC), summing to 16 s.", "Together these used 90 vCPU-minutes."]}}